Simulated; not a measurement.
{"formula": "BaNi3S3", "space_group": "P6_3/m", "property": "band gap", "method": {"name": "HSE06, without phonons or spin–orbit coupling", "program": "dft", "known_error": "In our tests HSE06 left no gap in two magnets that are measured to have one of about 1 eV or more."}, "notes": ["The calculation keeps the crystal's symmetry, so it could miss a gap that needs orbitals or charges to order, or atoms to pair.", "The remaining notes are on the crystal's structure and ground state.", "r²SCAN can give a metal moments that are too large, or that the real one lacks, and can choose the wrong order."], "caution": "The crystal's structure or ground state is in some doubt; see the notes after the results.", "values": {"band_gap_eV": 0.0, "sizes_of_the_largest_moments_within_atomic_spheres_μB": {"Ni": 0.92}}, "structure": {"cell": {"a": 8.392, "c": 4.137}, "sites": [["Ba", "2c", "1/3", "2/3", 0.25], ["Ni", "6h", 0.0339, 0.2066, 0.25], ["S", "6h", 0.3418, 0.282, 0.25]], "relaxed_in": "r²SCAN", "starting_structure": "a calculated one from the Alexandria database"}, "ground_state": {"method": "r²SCAN", "program": "dft", "energy_above_hull_meV_per_atom": 72, "band_gap_eV": 0.0, "magnetic_order": "antiferromagnetic", "kind_of_order_is_decided_in_this_method": false}, "notes_on_the_results": {"notes": ["The remaining notes are on the crystal's structure and ground state.", "The magnetic order is undecided, since the lowest states are too close to rank with confidence.", "Against the structure on which the magnetic orders were first compared, the lowest one's relaxation strains the crystal by up to 1.3% and shifts atoms by up to 0.06 Å."]}, "run_times": {"this_property": ["HSE06 single point with band energies (14 atoms, 112 k-points, bands at 7 k-points, spin-polarised): 2.4 min on 16 vCPUs (AMD EPYC).", "HSE06 single point with band energies (14 atoms, 112 k-points, bands at 7 k-points, spin-polarised): 1.7 min on 32 vCPUs (AMD EPYC).", "PBEsol+U single point, 2 runs (14 atoms, 16 k-points, spin-polarised): 10 to 14 s each on 4 vCPUs.", "PBEsol+U search for the lowest filling of the orbitals (14 atoms, 16 k-points, spin-polarised, light settings): 25 s on 4 vCPUs (AMD EPYC).", "Together these used 94 vCPU-minutes."]}}